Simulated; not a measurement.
{"formula": "MgFe2P2", "space_group": "I4/mmm", "property": "Bader charges", "method": {"name": "r²SCAN, with Bader's analysis of the density", "program": "our DFT code", "known_error": "In our tests on over 100 crystals, our DFT code's and VASP's mean charges of an element differed by 0.01 e in the median, and by about 0.3 e at most, in perchlorates, where our DFT code's match a calculation with all the electrons."}, "notes": ["A Bader charge is not an oxidation state: in a salt it's usually smaller, and in an alloy it also counts how the atoms share the space.", "Our own script averages the atoms' charges, and gives any maximum of the density on a bond between two like atoms of a non-metal or metalloid to those atoms.", "Electrons between the atoms, as in an electride, count as an atom's unless the density has a maximum there.", "The remaining notes are on the crystal's structure and ground state.", "r²SCAN puts the magnetic metals Cr, Fe and Co too low in energy beside many of their compounds, so one that has been made can seem unstable, most of all where that element is among its competing phases.", "In square sheets of Fe in tetrahedra, r²SCAN gives moments that are too large, and often a gap. Real crystals with such sheets are mostly metals, with smaller moments or, as in FeSe and LiFeAs, no magnetic order.", "r²SCAN can give a metal moments that are too large, or that the real one lacks, and can choose the wrong order."], "caution": "The crystal's structure or ground state is in some doubt; see the notes after the results.", "values": {"mean_charges_e": {"Mg": 1.67, "Fe": 0.09, "P": -0.92}, "mean_basin_volumes_Å3": {"Mg": 5.7, "Fe": 11.9, "P": 17.5}}, "structure": {"cell": {"a": 3.775, "c": 9.051}, "sites": [["Mg", "2a", 0, 0, 0], ["Fe", "4d", 0, 0.5, 0.25], ["P", "4e", 0, 0, 0.3754]], "relaxed_in": "r²SCAN", "starting_structure": "a calculated one from the Alexandria database"}, "ground_state": {"method": "r²SCAN", "program": "our DFT code", "energy_above_hull_meV_per_atom": 76, "magnetic_order": "antiferromagnetic"}, "notes_on_the_results": {"notes": ["The remaining notes are on the crystal's structure and ground state.", "In its magnetic order, a distortion strains the crystal by up to 1.3%, which is averaged out in the structure that is given."]}, "run_times": {"this_property": ["Our DFT code, r²SCAN single point with Bader charges (10 atoms, 672 k-points, spin-polarised): 25 s on 16 vCPUs (AMD EPYC)."]}}